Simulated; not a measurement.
{"formula": "HfV2Ga4", "space_group": "I4/mmm", "property": "shifts of the vibrations at Γ with pressure", "method": {"name": "harmonic modes at Γ, from force constants by displacements in r²SCAN, in cells with 2% less and more volume, with the shape and atoms relaxed, in the same magnetic order", "program": "The DFT code, with our own scripts for the modes and their slopes", "known_error": "In our only test on a metal, Sb, the slope was nearly twice the measured one, while in 14 insulators without moments, half of 62 measured slopes, all under 10 cm⁻¹ per GPa, were met within 0.4."}, "notes": ["A Grüneisen parameter is −d ln ν/d ln V, and a slope is that times the frequency over the bulk modulus, both at zero pressure and 0 K.", "In our tests, two codes' Grüneisen parameters differed by up to 0.15 for lines above 170 cm⁻¹, and mostly by up to 0.4 for those from 90 to 150, and none under 90 was compared. For a line near 90 cm⁻¹ that pressure softens fast, they were −5.9 and −4.4.", "In our tests on 20 non-magnetic metals in r²SCAN, 1.5 times the k-points along each axis changed the highest line's Grüneisen parameter by 3% or less in 18, and by 10 and 14% in the other two.", "The k-points can move a metal's low modes far: in our tests a denser mesh raised one by half in one metal, and made a large imaginary one real in another.", "The values leave out spin–orbit coupling."], "caution": "Some of these results are doubtful; see the notes after them.", "structure": {"cell": {"a": 6.421, "c": 5.206}, "sites": [["Hf", "2a", 0, 0, 0], ["V", "4d", 0, 0.5, 0.25], ["Ga", "8h", 0.3031, 0.3031, 0]], "relaxed_in": "r²SCAN", "starting_structure": "a calculated one from the Materials Project"}, "values": {"highest_mode_slope_cm-1_per_GPa": 4.1, "highest_mode_gruneisen_parameter": 1.71, "least_gruneisen_parameter_of_modes_from_50_cm-1": 1.3, "modes": [{"frequency_cm-1": 97, "symmetry": "A2u", "allowed_in": "infrared", "gruneisen_parameter": 3.7, "slope_cm-1_per_GPa": 2.8, "kinetic_energy_and_motion": "Hf 65%, Ga 34%"}, {"frequency_cm-1": 99, "symmetry": "B1u", "allowed_in": "neither Raman nor infrared", "gruneisen_parameter": 1.9, "slope_cm-1_per_GPa": 1.5, "kinetic_energy_and_motion": "Ga 100%"}, {"frequency_cm-1": 109, "symmetry": "Eu", "allowed_in": "infrared", "gruneisen_parameter": 1.5, "slope_cm-1_per_GPa": 1.3, "kinetic_energy_and_motion": "Hf 49%, V 27%, Ga 24%"}, {"frequency_cm-1": 139, "symmetry": "Eg", "allowed_in": "Raman", "gruneisen_parameter": 1.8, "slope_cm-1_per_GPa": 1.9, "kinetic_energy_and_motion": "Ga 84%, V 16%"}, {"frequency_cm-1": 147, "symmetry": "B2g", "allowed_in": "Raman", "gruneisen_parameter": 1.3, "slope_cm-1_per_GPa": 1.5, "kinetic_energy_and_motion": "Ga 100%"}, {"frequency_cm-1": 182, "symmetry": "A2g", "allowed_in": "neither Raman nor infrared", "gruneisen_parameter": 1.39, "slope_cm-1_per_GPa": 2.0, "kinetic_energy_and_motion": "Ga 100%"}, {"frequency_cm-1": 205, "symmetry": "B1g", "allowed_in": "Raman", "gruneisen_parameter": 1.5, "slope_cm-1_per_GPa": 2.4, "kinetic_energy_and_motion": "Ga 57%, V 43%"}, {"frequency_cm-1": 209, "symmetry": "A2u", "allowed_in": "infrared", "gruneisen_parameter": 1.67, "slope_cm-1_per_GPa": 2.7, "kinetic_energy_and_motion": "V 81%, Ga 16%"}, {"frequency_cm-1": 214, "symmetry": "Eu", "allowed_in": "infrared", "gruneisen_parameter": 1.47, "slope_cm-1_per_GPa": 2.5, "kinetic_energy_and_motion": "Ga 69%, Hf 19%"}, {"frequency_cm-1": 222, "symmetry": "A1g", "allowed_in": "Raman", "gruneisen_parameter": 1.69, "slope_cm-1_per_GPa": 2.9, "kinetic_energy_and_motion": "Ga 100%"}, {"frequency_cm-1": 288, "symmetry": "Eg", "allowed_in": "Raman", "gruneisen_parameter": 1.68, "slope_cm-1_per_GPa": 3.8, "kinetic_energy_and_motion": "V 84%, Ga 16%"}, {"frequency_cm-1": 294, "symmetry": "Eu", "allowed_in": "infrared", "gruneisen_parameter": 1.66, "slope_cm-1_per_GPa": 3.8, "kinetic_energy_and_motion": "Ga 57%, V 43%"}, {"frequency_cm-1": 309, "symmetry": "B1g", "allowed_in": "Raman", "gruneisen_parameter": 1.71, "slope_cm-1_per_GPa": 4.1, "kinetic_energy_and_motion": "V 57%, Ga 43%"}], "bulk_modulus_GPa": 128, "percent_change_of_axes_for_1_percent_of_volume": {"a": 0.3, "c": 0.41}}, "ground_state": {"method": "r²SCAN", "program": "dft", "energy_above_hull_meV_per_atom": 0, "magnetic_order": "antiferromagnetic"}, "notes_on_the_results": {"notes": ["If it's really a metal, free electrons largely hide the infrared lines.", "A separate calculation of its harmonic spectrum, by frozen waves, found no imaginary mode at its own wavevectors.", "The remaining notes are on the crystal's structure and ground state.", "Only some starts reach its moments, and DFT often gives such a metal moments that the real one lacks, so this one's may not be real."]}, "run_times": {"this_property": ["r²SCAN relaxation in a fixed cell, 5 runs (14 atoms, 432 k-points, spin-polarised): from 19 s (1 step) to 34 s (3 steps) on 16 vCPUs (AMD EPYC), summing to 2.1 min.", "r²SCAN finite-difference Γ-point phonons with their ground state, 3 runs (14 atoms, 432 k-points, spin-polarised): 12 to 13 min each on 16 vCPUs (AMD EPYC), summing to 38 min.", "Together these used 11 vCPU-hours."]}}